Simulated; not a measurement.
{"layers_of": "NH3", "formula": "H3N", "series": "Only the coverage changes.", "face": "RhAl(110)", "about": "Part of a network of reactions for the thermal atomic layer deposition of RhAl on itself. The slab was cut from the crystal at rev-vdW-DF2's lattice (a = 2.990 Å), and is 6.4 Å thick, with its lowest 50% of atoms held and Al and Rh outermost. In rev-vdW-DF2 it had the lowest surface energy of 8 endings of 5 low-index faces that aren't polar, each in its smallest cell, at chemical potentials midway between those of the film's equilibria with its two neighbouring solids. In rev-vdW-DF2's tests of this slab with Cl, CO and an adatom, a finer k-mesh than the energies' moved an energy of adsorption by up to 0.04 eV (2.3%), a wider cell (where the site was the same) by 0.009 eV (0.5%), and more held layers by 0.06 eV (3.7%), where the percentages are of those energies' mean size.", "method": "Plane-wave PAW DFT in our DFT code. rev-vdW-DF2 made the structures and vibrations, from starts that learned potentials proposed, and r²SCAN+rVV10, optB88-vdW and RPBE are single points on those structures. optB88-vdW is close kin to rev-vdW-DF2, so their agreement shows little. RPBE has no dispersion, so it binds large fragments too weakly, to the slab and to each other. A star marks what is adsorbed. Energies are electronic, with no zero-point energy unless they say so. PET-MAD ran with D3 dispersion. The slab is Al32Rh32, with its lowest 32 atoms held, in a cell of 1.01 nm² by 22.5 Å, with a dipole correction. Its k-mesh is 2×2 shifted for structures and 3×3 for energies, which are extrapolated from a Gaussian smearing of 0.2 eV. Each energy had a search for lower electronic states. rev-vdW-DF2's also tested for a magnet, and the other methods have spin only where it found one. Each layer is the lowest that was found with every copy whole and touching the slab, and with no atom of the slab over about 1.8 Å from its site. It has to repeat with the cell, so an order that doesn't fit is missed. Copies may not come within bonding distance, of about 1.25 single bonds, except by metal, Si or B atoms, or as bare P. Nothing here tests a layer against breaking up, or against a compound of the film.", "known_errors": ["Against 9 binding energies of H, O and small molecules on Ru, Rh and Ir, derived from measurements, the mean absolute error was 0.33 eV (29% of the mean size) in rev-vdW-DF2, 0.49 (43%) in r²SCAN+rVV10, 0.33 (29%) in optB88-vdW and 0.29 (25%) in RPBE. In rev-vdW-DF2, all of them were too strong. RPBE's error is mostly that of NH₃ and two alkanes, which it binds too weakly or not at all. In rev-vdW-DF2, 7 differences between them of over 0.2 eV (0.61 on average) were 25% off, and 100% had the right sign. So rev-vdW-DF2 missed our pass mark (0.2 eV and 25%, with differences under 50% off and 85% right in sign). Trends between faces are barely tested. No measured case had a halogen, a precursor or a large ligand, or was on Mo or a compound.", "Against the 7 densest layers seen in vacuum on Ru and Rh, the mean absolute error was 0.10 of a layer (17% of the mean size) in rev-vdW-DF2, 0.14 (23%) in r²SCAN+rVV10, 0.10 (17%) in optB88-vdW and 0.08 (14%) in RPBE. Ours end where one more molecule binds by under 30 kT, partly at assumed temperatures, and Cl's and Br's were 56% and 31% too dense in rev-vdW-DF2, though slow sticking may limit the measured ones. Against 2 measured falls of binding with coverage on Ru, the mean absolute error was 0.18 eV (41% of the mean size) in rev-vdW-DF2, 0.15 (34%) in r²SCAN+rVV10, 0.18 (40%) in optB88-vdW and 0.07 (16%) in RPBE. So rev-vdW-DF2 met our pass mark (20% in the layers, and 0.2 eV and 50% in the falls). No measured case was of a large ligand, or on Mo or a compound.", "For 42 random fragments and faces, a search twice as long from another seed differed by 0.010 eV a copy on average over 216 counts (4% of their mean change with coverage), and 0.24 at worst, where no atom of the slab had moved by over 0.8 Å. Where one had, it was 0.037 eV a copy on average over 69 counts (11% of their mean change with coverage), and 0.23 at worst.", "In 54 random cases with no spin in the narrower cells, VASP's r²SCAN+rVV10 gave the changes in a copy's mean energy with coverage within 0.011 eV of this program's on average (2.4% of their mean size), and 0.05 eV at worst."], "search": "At each count the learned potential PET-MAD began 80 to 96 relaxations, of ordered and random arrangements and of changes to the lowest. Another learned potential also ranked the lowest, with short anneals. DFT relaxed up to 4 of each count, and a lower one may exist.", "reaction": "NH3(g) → NH3*", "how_to_read": "A further copy's energy is the mean for those added since the row before. Structures have z from the clean slab's highest atom, and leave out H. Distances between copies leave out H. Only the last listed copy vibrates, with everything else still, and it needn't be a typical one.", "clean_face_in_rev-vdW-DF2": {"sides_Å": [[10.36, 0.0], [-3.45, 9.76]], "repeats_of_its_smallest_cell": 8, "work_function_eV": 5.05, "highest_atoms_Å": "Al 6.90 6.10 -2.19; Al 1.73 6.10 -2.19; Al 5.18 3.66 -2.19; Al 8.63 1.22 -2.19; Al 0.00 3.66 -2.19; Al 3.45 1.22 -2.19; Al 3.45 8.54 -2.19; Al -1.73 8.54 -2.19; Rh 4.32 6.10 -2.25; Rh -0.86 6.10 -2.25; Rh 2.59 3.66 -2.25; Rh 6.04 1.22 -2.25; Rh 7.77 3.66 -2.25; Rh 0.86 1.22 -2.25; Rh 0.86 8.54 -2.25; Rh 6.04 8.54 -2.25; Al 5.18 7.32 0.00; Al 0.00 7.32 0.00; Al 3.45 4.88 0.00; Al 6.91 2.44 0.00; Al -1.72 4.88 0.00; Al 1.73 2.44 0.00; Al 5.18 0.00 0.00; Al 0.00 0.00 0.00; Rh 6.04 4.88 -0.18; Rh 0.87 4.88 -0.19; Rh 4.32 2.44 -0.19; Rh 7.77 0.00 -0.19; Rh -0.86 2.44 -0.18; Rh 2.59 0.00 -0.19; Rh 2.59 7.32 -0.19; Rh -2.59 7.32 -0.19"}, "layers": [{"copies": 1, "per_nm²": 1.0, "each_further_copy_eV": {"rev-vdW-DF2": -0.85, "r²SCAN+rVV10": -0.92, "optB88-vdW": -0.87, "RPBE": -0.45, "range": "0.47 eV, 61% of their mean size (0.07 eV without RPBE)", "signs": "agree"}, "in_rev-vdW-DF2": {"copies_by_their_bonds": {"N to 1 Al": 1}, "bonds_to_the_slab_Å": {"N–Al": "2.09"}, "mean_bader_charge_e": -0.05, "work_function_eV": 4.13, "largest_move_of_a_slab_atom_Å": 0.23, "the_last_copy's_wavenumbers_cm-1": "29 86 106 295 565 569 1182 1571 1578 3284 3409 3416", "structure_Å": "N 6.88 2.44 2.33"}}, {"copies": 2, "per_nm²": 2.0, "each_further_copy_eV": {"rev-vdW-DF2": -0.82, "r²SCAN+rVV10": -1.03, "optB88-vdW": -0.74, "RPBE": -0.34, "range": "0.69 eV, 94% of their mean size (0.29 eV without RPBE)", "signs": "agree"}, "mean_of_all_copies_eV": {"rev-vdW-DF2": -0.84, "r²SCAN+rVV10": -0.98, "optB88-vdW": -0.81, "RPBE": -0.39}, "in_rev-vdW-DF2": {"copies_by_their_bonds": {"N to 1 Rh": 2}, "bonds_to_the_slab_Å": {"N–Rh": "2.23"}, "to_the_nearest_other_copy_Å": "5.98", "mean_bader_charge_e": 0.11, "work_function_eV": 3.45, "largest_move_of_a_slab_atom_Å": 0.13, "the_last_copy's_wavenumbers_cm-1": "51 105 129 310 564 585 1124 1583 1596 3331 3441 3455", "structure_Å": "N 4.25 9.79 2.18; N 0.90 4.83 2.18"}}, {"copies": 3, "per_nm²": 3.0, "each_further_copy_eV": {"rev-vdW-DF2": -0.52, "r²SCAN+rVV10": -0.5, "optB88-vdW": -0.55, "RPBE": -0.08, "range": "0.47 eV, 114% of their mean size (0.05 eV without RPBE)", "signs": "agree"}, "mean_of_all_copies_eV": {"rev-vdW-DF2": -0.73, "r²SCAN+rVV10": -0.82, "optB88-vdW": -0.72, "RPBE": -0.29}, "in_rev-vdW-DF2": {"copies_by_their_bonds": {"N to 1 Rh": 2, "N to 1 Al": 1}, "bonds_to_the_slab_Å": {"N–Al": "2.10", "N–Rh": "2.25"}, "to_the_nearest_other_copy_Å": "4.99 to 5.01", "mean_bader_charge_e": 0.01, "work_function_eV": 3.04, "largest_move_of_a_slab_atom_Å": 0.22, "the_last_copy_is_bonded": "N to 1 Al", "the_last_copy's_wavenumbers_cm-1": "34 83 112 288 544 561 1128 1557 1567 3266 3402 3414", "structure_Å": "N -2.68 7.29 2.17; N 2.69 7.39 2.17; N 1.69 2.45 2.32"}}, {"copies": 4, "per_nm²": 4.0, "each_further_copy_eV": {"rev-vdW-DF2": -0.51, "r²SCAN+rVV10": -0.52, "optB88-vdW": -0.53, "RPBE": -0.06, "range": "0.47 eV, 116% of their mean size (0.02 eV without RPBE)", "signs": "agree"}, "mean_of_all_copies_eV": {"rev-vdW-DF2": -0.67, "r²SCAN+rVV10": -0.74, "optB88-vdW": -0.67, "RPBE": -0.23}, "in_rev-vdW-DF2": {"copies_by_their_bonds": {"N to 1 Rh": 2, "N to 1 Al": 2}, "bonds_to_the_slab_Å": {"N–Al": "2.11", "N–Rh": "2.25"}, "to_the_nearest_other_copy_Å": "4.95", "mean_bader_charge_e": -0.04, "work_function_eV": 2.71, "largest_move_of_a_slab_atom_Å": 0.2, "the_last_copy_is_bonded": "N to 1 Al", "the_last_copy's_wavenumbers_cm-1": "42 84 107 283 542 550 1105 1549 1560 3251 3393 3404", "structure_Å": "N 0.88 4.97 2.17; N 5.24 7.32 2.31; N 2.61 0.09 2.17; N 6.97 2.44 2.31"}}, {"copies": 5, "per_nm²": 4.9, "each_further_copy_eV": {"rev-vdW-DF2": -0.33, "r²SCAN+rVV10": -0.46, "optB88-vdW": -0.3, "RPBE": 0.18, "range": "0.64 eV, 202% of their mean size (0.16 eV without RPBE)", "signs": "differ, but only by RPBE's"}, "mean_of_all_copies_eV": {"rev-vdW-DF2": -0.61, "r²SCAN+rVV10": -0.69, "optB88-vdW": -0.6, "RPBE": -0.15}, "in_rev-vdW-DF2": {"copies_by_their_bonds": {"N to 1 Rh": 4, "N to 1 Al": 1}, "bonds_to_the_slab_Å": {"N–Al": "2.11", "N–Rh": "2.28 to 2.29"}, "to_the_nearest_other_copy_Å": "3.46 to 4.84", "mean_bader_charge_e": -0.02, "work_function_eV": 2.59, "largest_move_of_a_slab_atom_Å": 0.28, "the_last_copy_is_bonded": "N to 1 Rh", "the_last_copy's_wavenumbers_cm-1": "104 128 189 264 503 531 1058 1563 1586 3254 3370 3409", "structure_Å": "N 6.07 4.58 2.19; N 1.73 2.45 2.38; N 2.30 7.25 2.19; N 4.29 10.08 2.18; N -2.29 7.40 2.18"}}, {"copies": 6, "per_nm²": 5.9, "each_further_copy_eV": {"rev-vdW-DF2": -0.09, "r²SCAN+rVV10": -0.07, "optB88-vdW": -0.11, "RPBE": 0.53, "range": "0.64 eV, 320% of their mean size (0.04 eV without RPBE)", "signs": "differ, but only by RPBE's"}, "mean_of_all_copies_eV": {"rev-vdW-DF2": -0.52, "r²SCAN+rVV10": -0.58, "optB88-vdW": -0.52, "RPBE": -0.04}, "in_rev-vdW-DF2": {"copies_by_their_bonds": {"N to 1 Rh": 4, "N to 1 Al": 2}, "bonds_to_the_slab_Å": {"N–Al": "2.16", "N–Rh": "2.29"}, "to_the_nearest_other_copy_Å": "3.10 to 3.35", "mean_bader_charge_e": -0.07, "work_function_eV": 2.59, "largest_move_of_a_slab_atom_Å": 0.17, "the_last_copy_is_bonded": "N to 1 Rh", "the_last_copy's_wavenumbers_cm-1": "108 136 209 251 493 515 1058 1560 1583 3236 3356 3384", "structure_Å": "N 5.94 5.11 2.18; N 10.75 -0.04 2.30; N 7.67 0.22 2.18; N 9.03 4.84 2.30; N 4.06 2.34 2.19; N 2.33 7.21 2.19"}}], "denser_layers": "With 7 copies DFT's relaxations left no such layer: a copy rose out of contact with the slab (2 starts). So the last row is where the search ended, and a real layer may saturate before or after it.", "lower_structures": ["In rev-vdW-DF2, with 6 in the cell, a start in which a copy rose out of contact with the slab ended 0.29 eV a cell lower, so that layer is at best metastable."], "whether_the_methods_agree_on_further_copies": {"margin_eV": 0.05, "on_each_member's_sign": {"agree": 4, "disagree": 2}, "on_each_pair's_order": {"agree": 12, "disagree": 1, "too_close_to_tell": 2}}, "run_times": ["a search for a fragment's layers with the learned potential PET-MAD (100 atoms): 1,838 s on 16 vCPUs (AMD EPYC).", "anneals by molecular dynamics, and relaxations with a learned potential, and not DFT, 8 runs (68 to 96 atoms): 112 to 134 s each on one shared H100.", "relaxations with a learned potential, and not DFT, 8 runs (68 to 96 atoms): 1 s each on one shared H100.", "rev-vdW-DF2 relaxation of a slab in our DFT code, 27 runs (64 to 96 atoms): 21 to 275 s each on 16 vCPUs (AMD EPYC).", "rev-vdW-DF2 single point on a slab in our DFT code, with a search for lower electronic states, 8 runs (64 to 88 atoms): 12 to 280 s each on 16 vCPUs (AMD EPYC).", "r²SCAN+rVV10 single point on a slab in our DFT code, with a search for lower electronic states, 7 runs (64 to 88 atoms): 55 to 162 s each on 16 vCPUs (AMD EPYC, Intel Xeon).", "optB88-vdW single point on a slab in our DFT code, with a search for lower electronic states, 7 runs (64 to 88 atoms): 19 to 56 s each on 16 vCPUs (AMD EPYC).", "RPBE single point on a slab in our DFT code, with a search for lower electronic states, 7 runs (64 to 88 atoms): 16 to 43 s each on 16 vCPUs (AMD EPYC).", "rev-vdW-DF2 force constants of an adsorbate by finite differences in our DFT code, 6 runs (68 to 88 atoms): 278 to 343 s each on 16 vCPUs (AMD EPYC)."]}